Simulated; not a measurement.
{"conductor": "Nb3Al (A15)", "space_group": "Pm-3n (223)", "shape": "a free-standing wire along [110]", "atoms_in_the_bare_cut's_repeat": "Al6Nb18", "nominal_diameter_nm_at_r²SCAN's_lattice": 0.86, "series": ["The wires of Nb3Al (A15) along [110]", "Conductors' bare wires of about 0.8 nm in diameter"], "about": "The ballistic conductance counts the channels that are open along the current, with the atoms at rest. It's the most that this perfect periodic structure could pass, with ideal contacts, and isn't a resistivity: a real line conducts far less once it's longer than a mean free path, and roughness can scatter its surface's states most.", "method": "Plane-wave PAW DFT in VASP, in r²SCAN, PBEsol, RPBE and PBEsol+SOC, at 450 eV, with the datasets Al and Nb_pv, about 11 Å of vacuum and no dipole correction. The structure is r²SCAN's, and in PBEsol and RPBE it's scaled evenly to that method's own bulk volume, without being relaxed again. PBEsol+SOC adds spin–orbit coupling to PBEsol's converged potential from a run with no spin, without further self-consistency. The self-consistent run, which gives the work function, has a Gaussian smearing of 0.06 eV, and k-points that span 60 Å or more. In its fixed potential we took the bands and their slopes at 27 k-points in r²SCAN, on a mesh that is 3 times as fine near the Fermi level. Our own script then continued each level linearly across its cell of that mesh, found the chemical potential at 300 K, and averaged the number of open channels over the electrons' energies. The bulk's values are calculated likewise, along the same direction. The nominal diameter and cross-section are those of a cylinder that holds the conductor's atoms at the bulk's mean volume for an atom. The excess energy is at 0 K, over as much of the bulk crystal as its atoms make. 1 fΩ m² is 10⁻¹⁵ Ω m², and one quantum is 77.5 µS.", "structure_found_by": "Of the round cuts of about this diameter through the crystal, we took the one that breaks the fewest bonds for its girth and keeps near the formula, by a count of bonds and not by DFT. It keeps r²SCAN's bulk lattice along its axis, in the shortest repeat. PBEsol relaxed all its atoms, both as cut and from a shaken start with no symmetry. The shaken one ended 0.128 eV lower, and r²SCAN then relaxed that. Longer repeats and other packings weren't searched, so it needn't be the lowest form, and a real wire might reconstruct or break up. r²SCAN's relaxation has 0.1 eV of smearing, and k-points that span 80 Å or more. With those it also tried a start with parallel moments and one with mixed signs. The cell is 0.053 eV lower with moments, so it was relaxed again with them, and the other methods start from those. Each method's final run also started from larger moments, whose state is taken, with no further relaxation, if it's over 3 meV lower. r²SCAN was also searched again with its final run's settings, from parallel and mixed moments, and the lowest settled state is taken if it's over 3 meV lower, in that method alone and with no further relaxation. Another magnetic order may be lower still.", "tests": "Our sums gave free electrons' exact conductance within 1% in one, two and three dimensions, but they can miscount at a node or a small gap, usually upwards, unless the mesh there is very fine. Several metals' bulk conductances are within about 1% of those that a second code, our DFT code, gave by another method, and CoSi's and CuAl2's within 3%. A finer mesh moved most tested bulks' by at most about 1%. In six wires, of Cu, Ru, Mo, NiAl, CoSi and NbAs, a cutoff of 600 eV, 5 Å more vacuum or denser k-points in the self-consistent run moved r²SCAN's conductance by at most 1.3%, its excess energy by 0.2% and its work function by 0.09 eV (2%). Two other settings matter more. ", "lab_check": "The conductance hasn't been checked against measurements. The work functions missed our check, on 24 clean faces of ten elements, in films of 1.5 nm or more, against Derry, Kern and Worth's recommended values (as arXiv:1902.07811 quotes them). On average r²SCAN's were 0.28 eV (5.9%) off, PBEsol's 0.20 eV (4.2%) and RPBE's 0.41 eV (8.7%), mostly too low, where our mark was 5%. Their changes between faces were 38 to 43% off, against a mark of 35%, though about 89% had the right sign.", "doubts": ["Some of these results are doubtful; see the notes after them."], "results": {"r²SCAN": {"ballistic_conductance_along": {"[110]": {"in_quanta_of_2e2_over_h": 0.972, "per_area_of_the_cross_section_per_fOhm_m2": 0.131, "the_bulk's_per_fOhm_m2": 1.0, "over_the_bulk's": 0.131, "quanta_with_the_chemical_potential_shifted_by_eV": {"-0.2": 1.79, "-0.1": 1.27, "+0.1": 1.22, "+0.2": 1.37}, "percent_in_the_up_spin": 49, "conductivity_over_the_bulk's_if_all_states_had_one_lifetime": 0.0532}}, "density_of_states_at_the_chemical_potential_per_eV_and_atom_of_the_conductor": 0.527, "the_bulk's_density_of_states": 1.75, "work_function_eV": 3.41, "excess_energy_eV_per_atom": 1.196, "excess_energy_per_nominal_surface_J_m2": 2.32, "moments_in_the_atoms'_spheres_muB": {"least": -0.14, "most": 0.63, "sum": 1.72}}, "PBEsol": {"lengths_scaled_by": 0.9917, "ballistic_conductance_along": {"[110]": {"in_quanta_of_2e2_over_h": 1.71, "per_area_of_the_cross_section_per_fOhm_m2": 0.235, "the_bulk's_per_fOhm_m2": 0.994, "over_the_bulk's": 0.236, "quanta_with_the_chemical_potential_shifted_by_eV": {"-0.2": 1.44, "-0.1": 1.28, "+0.1": 1.11, "+0.2": 0.715}, "percent_in_the_up_spin": 50, "conductivity_over_the_bulk's_if_all_states_had_one_lifetime": 0.0976}}, "density_of_states_at_the_chemical_potential_per_eV_and_atom_of_the_conductor": 1.05, "the_bulk's_density_of_states": 1.7, "work_function_eV": 3.52, "excess_energy_eV_per_atom": 1.237, "excess_energy_per_nominal_surface_J_m2": 2.45, "moments_in_the_atoms'_spheres_muB": {"least": 0.0, "most": 0.05, "sum": 0.09}}, "RPBE": {"lengths_scaled_by": 1.0073, "ballistic_conductance_along": {"[110]": {"in_quanta_of_2e2_over_h": 1.27, "per_area_of_the_cross_section_per_fOhm_m2": 0.169, "the_bulk's_per_fOhm_m2": 0.989, "over_the_bulk's": 0.171, "quanta_with_the_chemical_potential_shifted_by_eV": {"-0.2": 1.39, "-0.1": 1.2, "+0.1": 0.981, "+0.2": 0.716}, "percent_in_the_up_spin": 43, "conductivity_over_the_bulk's_if_all_states_had_one_lifetime": 0.0519}}, "density_of_states_at_the_chemical_potential_per_eV_and_atom_of_the_conductor": 0.985, "the_bulk's_density_of_states": 1.91, "work_function_eV": 3.32, "excess_energy_eV_per_atom": 1.049, "excess_energy_per_nominal_surface_J_m2": 2.01, "moments_in_the_atoms'_spheres_muB": {"least": -0.02, "most": 0.3, "sum": 0.87}}, "PBEsol+SOC": {"lengths_scaled_by": 0.9917, "ballistic_conductance_along": {"[110]": {"in_quanta_of_2e2_over_h": 1.74, "per_area_of_the_cross_section_per_fOhm_m2": 0.239, "the_bulk's_per_fOhm_m2": 0.935, "over_the_bulk's": 0.256, "quanta_with_the_chemical_potential_shifted_by_eV": {"-0.2": 1.44, "-0.1": 1.29, "+0.1": 1.18, "+0.2": 0.801}, "conductivity_over_the_bulk's_if_all_states_had_one_lifetime": 0.108}}, "density_of_states_at_the_chemical_potential_per_eV_and_atom_of_the_conductor": 1.06, "the_bulk's_density_of_states": 1.67}}, "agreement_on_the_conductance_per_area": {"[110]": {"range_across_methods_as_percent_of_their_mean": 56, "it_is": "below the bulk's in every method"}}, "inside_the_wire": {"about": "In r²SCAN. The shares of the conductance along [110] weigh each state by its projections on the atoms' spheres, which favour d orbitals.", "a_bond_joins_atoms_of_the_ideal_cut_within_A": 3.49, "percent_of_the_bulk's_bonds_lost": 34, "mean_change_in_a_bond's_length_percent": -3.3, "widest_distance_across_between_nuclei_A": 7.5, "percent_of_atoms_that_lost_a_bond": 88, "percent_of_the_conductance_on_those": 93}, "structure_in_r²SCAN": {"repeat_A": [[7.3608, 0.0, 0.0]], "currents'_directions": {"[110]": [1.0, 0.0, 0.0]}, "atoms_A": [["Nb", 2.761, 4.166, 8.226], ["Nb", 0.878, 5.959, 8.26], ["Nb", 5.569, 4.954, 9.56], ["Nb", 5.46, 5.09, 6.946], ["Al", -0.006, 3.223, 8.153], ["Al", 3.614, 6.904, 8.3], ["Nb", 4.638, 2.226, 8.194], ["Nb", 0.869, 4.125, 5.76], ["Nb", 0.823, 4.082, 10.637], ["Nb", 2.885, 5.977, 5.803], ["Nb", 2.788, 5.954, 10.703], ["Al", 3.666, 3.321, 5.641], ["Al", 3.641, 3.327, 10.791], ["Nb", 6.259, 7.721, 8.306], ["Al", 0.049, 6.762, 5.729], ["Al", 0.033, 6.765, 10.815], ["Nb", 6.252, 2.501, 5.733], ["Nb", 6.268, 2.405, 10.494], ["Nb", 1.94, 1.694, 6.957], ["Nb", 1.905, 1.693, 9.45], ["Nb", 5.255, 5.341, 11.993], ["Nb", 5.647, 4.849, 4.476], ["Nb", 4.811, 7.552, 5.948], ["Nb", 4.848, 7.606, 10.656]], "their_moments_muB": [0.0, 0.0, -0.01, 0.0, 0.0, 0.0, 0.15, -0.08, -0.14, 0.02, -0.05, -0.01, 0.0, 0.08, 0.0, 0.0, 0.35, 0.62, 0.35, 0.32, 0.06, 0.01, 0.02, 0.04]}, "notes_on_the_results": {"doubts": ["It has moments in r²SCAN, unlike the bulk in these runs. r²SCAN tends to overestimate a metal's moments, so they may be too large or spurious.", "The methods differ by over half on the largest moment, which is part of their spread.", "PBEsol's state has some spin, which PBEsol+SOC leaves out, so their difference needn't have the size, or even the sign, of spin–orbit coupling's own effect."]}, "run_times": ["r²SCAN relaxation of a bulk crystal, in VASP, 2 runs (8 atoms): 41 to 96 s each on 16 vCPUs (AMD EPYC).", "r²SCAN bands of a bulk crystal, in VASP (8 atoms): 322 s on 32 vCPUs (AMD EPYC).", "PBEsol relaxation of a bulk crystal, in VASP, 2 runs (8 atoms): 20 to 52 s each on 16 vCPUs (AMD EPYC).", "PBEsol bands of a bulk crystal, in VASP (8 atoms): 122 s on 32 vCPUs (Intel Xeon).", "RPBE relaxation of a bulk crystal, in VASP, 2 runs (8 atoms): 23 to 53 s each on 16 vCPUs (AMD EPYC).", "RPBE bands of a bulk crystal, in VASP (8 atoms): 113 s on 32 vCPUs (AMD EPYC).", "PBEsol bands with spin–orbit coupling of a bulk crystal, in VASP (8 atoms): 656 s on 32 vCPUs (AMD EPYC).", "PBEsol relaxation of a wire, in VASP, 2 runs (24 atoms): 868 to 1,002 s each on 32 vCPUs (AMD EPYC, Intel Xeon).", "r²SCAN relaxation of a wire, in VASP, 2 runs (24 atoms): 1,201 to 2,471 s each on 32 vCPUs (AMD EPYC, Intel Xeon).", "r²SCAN single point of a wire, in VASP, 5 runs (24 atoms): 626 to 3,094 s each on 32 vCPUs (AMD EPYC, Intel Xeon).", "r²SCAN bands of a wire, in VASP (24 atoms): 3,659 s on 32 vCPUs (AMD EPYC).", "r²SCAN single point of a bulk crystal, in VASP (8 atoms): 308 s on 16 vCPUs (AMD EPYC).", "PBEsol bands of a wire, in VASP (24 atoms): 2,349 s on 32 vCPUs (AMD EPYC).", "PBEsol single point of a wire, in VASP (24 atoms): 538 s on 32 vCPUs (AMD EPYC).", "PBEsol single point of a bulk crystal, in VASP (8 atoms): 181 s on 16 vCPUs (Intel Xeon).", "RPBE bands of a wire, in VASP (24 atoms): 1,873 s on 32 vCPUs (AMD EPYC).", "RPBE single point of a wire, in VASP (24 atoms): 591 s on 32 vCPUs (AMD EPYC).", "RPBE single point of a bulk crystal, in VASP (8 atoms): 131 s on 16 vCPUs (Intel Xeon).", "PBEsol bands with spin–orbit coupling of a wire, in VASP (24 atoms): 5,459 s on 32 vCPUs (AMD EPYC)."]}